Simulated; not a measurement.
{"formula": "RbPuV2O8", "space_group": "C2/m", "property": "Bader charges", "method": {"name": "r²SCAN+U (U = 1 eV on Pu and 1 eV on V), with Bader's analysis of the density", "program": "our DFT code", "known_error": "In our tests on over 100 crystals, our DFT code's and VASP's mean charges of an element differed by 0.01 e in the median, and by about 0.3 e at most, in perchlorates, where our DFT code's match a calculation with all the electrons."}, "notes": ["Sites are numbered by element in the order of the structure's list, and are given only where an element's atoms differ by 0.05 e or more.", "A Bader charge is not an oxidation state: in a salt it's usually smaller, and in an alloy it also counts how the atoms share the space.", "Our own script averages the atoms' charges, and gives any maximum of the density on a bond between two like atoms of a non-metal or metalloid to those atoms.", "The values leave out spin–orbit coupling.", "The remaining notes are on the crystal's structure and ground state.", "r²SCAN+U can choose the wrong magnetic order, or give one to a crystal that really has none."], "caution": "The crystal's structure or ground state is in some doubt; see the notes after the results.", "values": {"mean_charges_e": {"Rb": 0.92, "Pu": 2.75, "V": 2.28, "O": -1.03}, "charges_of_unlike_sites_e": {"O1": -1.04, "O2": -0.9, "O3": -1.09}, "mean_basin_volumes_Å3": {"Rb": 27.9, "Pu": 14.8, "V": 7.8, "O": 18.5}}, "structure": {"cell": {"a": 9.208, "b": 5.855, "c": 8.218, "beta": 93.58}, "sites": [["Rb", "2a", 0, 0, 0], ["Pu", "2c", 0, 0, 0.5], ["V", "4i", 0.3698, 0, 0.7088], ["O", "4i", 0.2268, 0, 0.5614], ["O", "4i", 0.3129, 0, 0.8905], ["O", "8j", 0.0265, 0.2519, 0.317]], "relaxed_in": "r²SCAN+U (U = 1 eV on Pu and 1 eV on V)", "starting_structure": "a calculated one from the Alexandria database"}, "ground_state": {"method": "r²SCAN+U", "program": "our DFT code", "energy_above_hull_meV_per_atom": 48, "magnetic_order": "ferromagnetic", "kind_of_order_is_decided_in_this_method": false}, "notes_on_the_results": {"notes": ["The basins leave out 7% of the cell, where the density is under 0.001 electrons per bohr³.", "The remaining notes are on the crystal's structure and ground state.", "The ground state's moments on plutonium are the spins alone, without the orbital moments that spin–orbit coupling brings. The real moments on plutonium, and their order, may be quite different, or they may vanish.", "The magnetic order is undecided, since the lowest states are too close to rank with confidence."]}, "run_times": {"this_property": ["Our DFT code, r²SCAN+U single point with Bader charges (12 atoms, 196 k-points, spin-polarised): 35 s on 16 vCPUs (Intel Xeon)."]}}